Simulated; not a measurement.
{"material": "amorphous Sc₀.₇Zr₀.₃O₁.₆₅ on In₂AsP", "family": "amorphous insulators on silicon, germanium and other cubic channels", "design": {"channel": "In2AsP", "host": "Sc", "guest": "Zr", "share": 0.3, "nitrogen": 0}, "what": "one periodic stack of amorphous Sc₀.₇Zr₀.₃O₁.₆₅ and In₂AsP(001), with two interfaces", "formula": "In48Sc40Zr17As20O106P20", "method": "A stack is periodic, with two abrupt interfaces on In₂AsP(001), and has no native oxide, interlayer, hydrogen or fixed charge. Both of the channel's faces end in In. The insulator has just enough extra anions to take the electrons of the faces' cut bonds. The channel is an unstrained, ordered cell of eight atoms, and not a random alloy. The insulator was melted and quenched between the faces by the learned potential PET-MAD, with every mass set to 25 u, under restraints that keep the channel whole, its back bonds free of anions, the anions apart and the film unpolarised. Then r²SCAN relaxed it for up to about eight steps at one k-point, with the channel's inner planes held, and lined up the two sides by the potentials at their atoms. The insulator's edges are medians over 6 cells of the glass alone, which PET-MAD quenched and r²SCAN relaxed. They are from PBE0 with 1/ε∞ of exact exchange, in one snapshot of PET-MAD's zero-point and 300 K vibrations. The channel's edges are HSE06's at r²SCAN's lattice, with the valence edge raised as spin–orbit coupling raises r²SCAN's. The code is our DFT code, but for the channel's lattice and spin–orbit shift and the glass's ε∞, which are VASP's.", "check_against_measurements": {"summary": "This method failed its check, against internal photoemission from one group on 12 channels and photoemission from seven groups on silicon. Between channels, a change in the insulator's conduction edge over the channel's valence edge was 0.68 eV off (root mean square), where 0.5 was allowed and predicting no change gives 0.70. A change of insulator was 0.69 eV off for electrons, against 0.64, and 0.87 for holes, against 0.92. Without silica, both were about twice as far off as predicting no change. Against internal photoemission, the conduction edges of insulators other than silica lay 0.5 eV too low on silicon, on average, and 0.5 eV too high on germanium. Barriers for holes were 0.7 eV too high on average, and Al₂O₃'s and HfO₂'s on silicon 0.9 to 2.3 eV too high. Nine of the alloy channels weren't compared, SiGe among them. The channel's gap, which the barrier for electrons subtracts, is unchecked, as are the density, the permittivity and the bonds.", "properties": {}}, "caveats": ["The potential feels no long-range field, and it sets where the ions near the interface end up, and so the interface's dipole. Melting eight pairs again in r²SCAN moved their mean barriers by up to 0.7 eV, and the standard errors leave that out.", "A stack has a gap if r²SCAN gives it over 0.3 eV at its one k-point. The others are averaged in, and the mean is unsound if they are the majority.", "By our own rule, a cell is partly crystallised if its cations' strongest Bragg peak is over half a perfect crystal's. Glassy ones have 0.15 to 0.4 of it, and some lie between.", "The hybrid's gaps of these glasses can miss those of real films by about 2 eV either way. Silica's is 9.9 eV against a measured 8.9 (Afanas'ev and Stesmans, 2000)."], "this_stack": {"electron_barrier_ev": 3.003, "hole_barrier_ev": 2.079, "r2scan_gap_at_one_k_point_ev": 1.472}, "mean_of_all_stacks": {"electron_barrier_ev": 2.983, "hole_barrier_ev": 2.099, "percent_with_a_gap": 100.0}, "partly_crystallised": false, "strongest_bragg_peak_of_the_cations": 0.215, "mean_atom_of_the_channel_faces": {"bonds_to_insulator_anions": 2.312, "bonds_to_insulator_cations": 0.188, "bonds_along_the_face": 0.0, "share_with_under_four_bonds": 0.0}, "largest_force_left_ev_angstrom": 0.204, "quench_ps": 13.8, "structure_from_learned_potential": {"lattice_angstrom": [[12.012, 0.0, 0.0], [0.0, 12.012, 0.0], [0.0, 0.0, 32.644]], "sites_fractional": [["In", 0.0297, 0.0375, 0.4645], ["In", 0.3095, 0.2853, 0.4605], ["In", 0.0245, 0.5231, 0.4658], ["In", 0.2533, 0.766, 0.4556], ["In", 0.5016, 0.9902, 0.4666], ["In", 0.7361, 0.2245, 0.4543], ["In", 0.5285, 0.5062, 0.4616], ["In", 0.7281, 0.7308, 0.4534], ["P", 0.1445, 0.3858, 0.4207], ["As", 0.3882, 0.1232, 0.4144], ["P", 0.1275, 0.8953, 0.4148], ["As", 0.3828, 0.6232, 0.4175], ["P", 0.6386, 0.3786, 0.4135], ["As", 0.8857, 0.122, 0.4111], ["P", 0.6236, 0.8786, 0.415], ["As", 0.8852, 0.6238, 0.4133], ["In", 0.0149, 0.2599, 0.3698], ["In", 0.2519, 0.0094, 0.3675], ["In", 0.0099, 0.7592, 0.3687], ["In", 0.2512, 0.5046, 0.3685], ["In", 0.5099, 0.2533, 0.368], ["In", 0.7476, 0.9996, 0.3672], ["In", 0.5037, 0.7512, 0.3685], ["In", 0.7529, 0.5043, 0.3665], ["P", 0.125, 0.125, 0.322], ["As", 0.375, 0.375, 0.322], ["P", 0.125, 0.625, 0.322], ["As", 0.375, 0.875, 0.322], ["P", 0.625, 0.125, 0.322], ["As", 0.875, 0.375, 0.322], ["P", 0.625, 0.625, 0.322], ["As", 0.875, 0.875, 0.322], ["In", 0.004, 0.0, 0.276], ["In", 0.246, 0.25, 0.276], ["In", 0.004, 0.5, 0.276], ["In", 0.246, 0.75, 0.276], ["In", 0.504, 0.0, 0.276], ["In", 0.746, 0.25, 0.276], ["In", 0.504, 0.5, 0.276], ["In", 0.746, 0.75, 0.276], ["P", 0.125, 0.375, 0.23], ["As", 0.375, 0.125, 0.23], ["P", 0.125, 0.875, 0.23], ["As", 0.375, 0.625, 0.23], ["P", 0.625, 0.375, 0.23], ["As", 0.875, 0.125, 0.23], ["P", 0.625, 0.875, 0.23], ["As", 0.875, 0.625, 0.23], ["In", 0.004, 0.25, 0.184], ["In", 0.246, 0.0, 0.184], ["In", 0.004, 0.75, 0.184], ["In", 0.246, 0.5, 0.184], ["In", 0.504, 0.25, 0.184], ["In", 0.746, 0.0, 0.184], ["In", 0.504, 0.75, 0.184], ["In", 0.746, 0.5, 0.184], ["P", 0.125, 0.125, 0.138], ["As", 0.375, 0.375, 0.138], ["P", 0.125, 0.625, 0.138], ["As", 0.375, 0.875, 0.138], ["P", 0.625, 0.125, 0.138], ["As", 0.875, 0.375, 0.138], ["P", 0.625, 0.625, 0.138], ["As", 0.875, 0.875, 0.138], ["In", 0.0109, 0.9962, 0.094], ["In", 0.2457, 0.2497, 0.0907], ["In", 0.0049, 0.5003, 0.089], ["In", 0.2483, 0.7453, 0.0915], ["In", 0.5078, 0.9959, 0.0926], ["In", 0.7452, 0.2537, 0.0908], ["In", 0.502, 0.5039, 0.0885], ["In", 0.7483, 0.7404, 0.0901], ["P", 0.1264, 0.3688, 0.0419], ["As", 0.3793, 0.1199, 0.0445], ["P", 0.1183, 0.8672, 0.0468], ["As", 0.3805, 0.6382, 0.0406], ["P", 0.6306, 0.3791, 0.0398], ["As", 0.8915, 0.1308, 0.0499], ["P", 0.6149, 0.8616, 0.0456], ["As", 0.8738, 0.6197, 0.038], ["In", 0.9955, 0.248, 0.9929], ["In", 0.2591, 0.9736, 0.0047], ["In", 0.9791, 0.7756, 0.9934], ["In", 0.2428, 0.5098, 0.9999], ["In", 0.532, 0.2225, 0.0009], ["In", 0.7667, 0.9825, 0.0164], ["In", 0.476, 0.7981, 0.9849], ["In", 0.7681, 0.4748, 0.9846], ["O", 0.9815, 0.4004, 0.5096], ["Zr", 0.0779, 0.1375, 0.6238], ["O", 0.2246, 0.9941, 0.5355], ["O", 0.4027, 0.4544, 0.6993], ["Sc", 0.244, 0.0481, 0.7166], ["Sc", 0.3779, 0.7666, 0.8504], ["O", 0.7273, 0.1951, 0.901], ["O", 0.2758, 0.7092, 0.6386], ["Sc", 0.2, 0.8776, 0.9173], ["O", 0.0825, 0.1062, 0.6917], ["O", 0.4496, 0.3759, 0.492], ["O", 0.5395, 0.9273, 0.9408], ["O", 0.7698, 0.7228, 0.6616], ["O", 0.9597, 0.0996, 0.9398], ["Zr", 0.975, 0.766, 0.5091], ["O", 0.0597, 0.2909, 0.6506], ["O", 0.1062, 0.5517, 0.5743], ["Zr", 0.7862, 0.7473, 0.8206], ["O", 0.8588, 0.8928, 0.9739], ["O", 0.391, 0.7258, 0.7101], ["O", 0.6457, 0.4584, 0.9315], ["O", 0.4072, 0.9377, 0.6021], ["Zr", 0.4336, 0.392, 0.6363], ["Sc", 0.2278, 0.5492, 0.899], ["Sc", 0.7718, 0.6817, 0.7216], ["O", 0.929, 0.6306, 0.7133], ["Sc", 0.9327, 0.9549, 0.5746], ["O", 0.289, 0.9608, 0.7654], ["Sc", 0.4067, 0.4583, 0.8318], ["O", 0.3909, 0.7274, 0.7902], ["O", 0.5607, 0.0803, 0.8648], ["Sc", 0.2874, 0.5789, 0.6837], ["O", 0.2543, 0.4309, 0.855], ["Zr", 0.4904, 0.543, 0.9194], ["Zr", 0.688, 0.481, 0.7952], ["O", 0.1336, 0.5328, 0.9519], ["Zr", 0.1533, 0.7012, 0.5949], ["O", 0.9057, 0.9317, 0.7053], ["O", 0.441, 0.2467, 0.6702], ["O", 0.7147, 0.6898, 0.8732], ["O", 0.6699, 0.4185, 0.8504], ["O", 0.0067, 0.1016, 0.5676], ["O", 0.5394, 0.9666, 0.5337], ["Sc", 0.7436, 0.0713, 0.8511], ["O", 0.0603, 0.5493, 0.8754], ["Sc", 0.373, 0.8411, 0.6608], ["O", 0.7978, 0.7879, 0.5092], ["O", 0.9148, 0.6057, 0.515], ["O", 0.0582, 0.3961, 0.7615], ["O", 0.704, 0.3008, 0.6512], ["O", 0.871, 0.344, 0.9642], ["O", 0.1999, 0.8839, 0.6977], ["O", 0.0579, 0.2876, 0.9319], ["Sc", 0.8753, 0.3422, 0.6482], ["O", 0.0383, 0.7233, 0.643], ["O", 0.2166, 0.7183, 0.8825], ["Sc", 0.5545, 0.0691, 0.7035], ["O", 0.6846, 0.3819, 0.7447], ["O", 0.1054, 0.6853, 0.4789], ["Zr", 0.9069, 0.0945, 0.6957], ["Sc", 0.5814, 0.91, 0.5995], ["O", 0.5987, 0.1421, 0.4826], ["O", 0.7306, 0.0971, 0.7088], ["O", 0.9602, 0.9367, 0.5089], ["O", 0.0158, 0.7916, 0.5659], ["O", 0.0703, 0.3027, 0.8394], ["O", 0.3532, 0.5113, 0.9476], ["Sc", 0.6196, 0.6756, 0.6422], ["Sc", 0.4051, 0.1189, 0.6291], ["O", 0.6406, 0.6134, 0.4915], ["O", 0.9027, 0.1241, 0.8587], ["Sc", 0.9955, 0.4629, 0.9271], ["O", 0.343, 0.193, 0.5143], ["O", 0.8919, 0.0971, 0.7633], ["O", 0.515, 0.2007, 0.9355], ["O", 0.0494, 0.596, 0.7973], ["Sc", 0.4903, 0.2521, 0.5339], ["Sc", 0.9792, 0.1839, 0.8103], ["O", 0.2926, 0.4738, 0.6268], ["O", 0.5605, 0.5004, 0.634], ["O", 0.6338, 0.193, 0.565], ["Sc", 0.7775, 0.5283, 0.8847], ["O", 0.3653, 0.1051, 0.8233], ["Zr", 0.7614, 0.9712, 0.7597], ["Sc", 0.2138, 0.9863, 0.8227], ["Sc", 0.8992, 0.6179, 0.6497], ["Zr", 0.2335, 0.264, 0.8299], ["O", 0.526, 0.8226, 0.8562], ["O", 0.5896, 0.9653, 0.7511], ["O", 0.9133, 0.2707, 0.71], ["O", 0.9327, 0.7782, 0.8471], ["O", 0.0204, 0.968, 0.6289], ["O", 0.2615, 0.7626, 0.5538], ["O", 0.1912, 0.6542, 0.7287], ["Sc", 0.1359, 0.4161, 0.6189], ["O", 0.2459, 0.2282, 0.7227], ["O", 0.6158, 0.6119, 0.704], ["O", 0.0921, 0.1757, 0.4955], ["Sc", 0.0391, 0.8637, 0.6761], ["Sc", 0.3936, 0.0783, 0.8818], ["O", 0.6905, 0.1278, 0.7953], ["O", 0.9778, 0.478, 0.627], ["O", 0.6277, 0.7495, 0.5825], ["Sc", 0.2051, 0.154, 0.544], ["Zr", 0.3477, 0.8986, 0.544], ["O", 0.3782, 0.8668, 0.4824], ["O", 0.1004, 0.9833, 0.8795], ["O", 0.3175, 0.9272, 0.8706], ["Sc", 0.6572, 0.4404, 0.6844], ["O", 0.8038, 0.487, 0.6729], ["O", 0.8312, 0.5568, 0.8223], ["Zr", 0.0964, 0.3046, 0.713], ["O", 0.2389, 0.1215, 0.6112], ["Sc", 0.3938, 0.302, 0.7321], ["O", 0.8662, 0.318, 0.7983], ["Sc", 0.7252, 0.6711, 0.5443], ["Zr", 0.2683, 0.791, 0.7528], ["Sc", 0.0609, 0.5562, 0.7377], ["O", 0.5767, 0.0627, 0.6374], ["O", 0.5166, 0.5104, 0.787], ["O", 0.4714, 0.3966, 0.8827], ["O", 0.7469, 0.9607, 0.9031], ["O", 0.3539, 0.334, 0.7925], ["Zr", 0.9624, 0.2477, 0.535], ["O", 0.6644, 0.1052, 0.9883], ["Zr", 0.0761, 0.7013, 0.8424], ["Sc", 0.6082, 0.3181, 0.8976], ["O", 0.8601, 0.5612, 0.9373], ["Sc", 0.7804, 0.2431, 0.756], ["O", 0.6769, 0.6502, 0.779], ["O", 0.1408, 0.1283, 0.8014], ["O", 0.536, 0.8179, 0.6506], ["Sc", 0.7074, 0.1594, 0.6206], ["O", 0.8034, 0.8076, 0.7593], ["O", 0.8934, 0.3979, 0.8809], ["O", 0.5465, 0.6945, 0.9397], ["Sc", 0.6231, 0.8135, 0.9009], ["O", 0.8787, 0.3384, 0.5788], ["O", 0.0464, 0.8292, 0.9378], ["O", 0.1737, 0.8127, 0.8069], ["O", 0.3161, 0.8428, 0.9665], ["O", 0.1137, 0.2844, 0.5743], ["Sc", 0.5227, 0.0767, 0.7967], ["O", 0.76, 0.9939, 0.5811], ["O", 0.4284, 0.2727, 0.5901], ["O", 0.2607, 0.1883, 0.8838], ["Sc", 0.1223, 0.1293, 0.9134], ["Sc", 0.5112, 0.6494, 0.7529], ["O", 0.8787, 0.1567, 0.6382], ["O", 0.4943, 0.1699, 0.747], ["Sc", 0.9287, 0.9477, 0.919], ["O", 0.4063, 0.6031, 0.8705], ["O", 0.1466, 0.4595, 0.6894], ["Sc", 0.8907, 0.2414, 0.9072], ["O", 0.385, 0.0181, 0.6823], ["Zr", 0.9384, 0.4964, 0.5642], ["O", 0.2142, 0.0367, 0.9484], ["O", 0.8171, 0.5944, 0.5878], ["Sc", 0.9802, 0.4427, 0.8243], ["Sc", 0.6895, 0.0728, 0.5318], ["O", 0.7526, 0.9215, 0.8206], ["Zr", 0.6275, 0.065, 0.9309], ["O", 0.8246, 0.1747, 0.5086]]}, "structure_after_r2scan": {"lattice_angstrom": [[12.012, 0.0, 0.0], [0.0, 12.012, 0.0], [0.0, 0.0, 32.644]], "sites_fractional": [["In", 0.0237, 0.0285, 0.4646], ["In", 0.3054, 0.28, 0.4626], ["In", 0.0121, 0.5142, 0.4666], ["In", 0.2448, 0.7567, 0.4597], ["In", 0.4927, 0.9865, 0.4683], ["In", 0.7262, 0.2179, 0.4556], ["In", 0.5203, 0.4982, 0.463], ["In", 0.7179, 0.7243, 0.4538], ["P", 0.1403, 0.3809, 0.4222], ["As", 0.3833, 0.1208, 0.4154], ["P", 0.1262, 0.8883, 0.4156], ["As", 0.3776, 0.6201, 0.4192], ["P", 0.6331, 0.3743, 0.4143], ["As", 0.8801, 0.1196, 0.4124], ["P", 0.6179, 0.8766, 0.4159], ["As", 0.8788, 0.6214, 0.4139], ["In", 0.0114, 0.2561, 0.3708], ["In", 0.2488, 0.0059, 0.3682], ["In", 0.0065, 0.7556, 0.3693], ["In", 0.2477, 0.5011, 0.3697], ["In", 0.5056, 0.2492, 0.3684], ["In", 0.7451, 0.9966, 0.3679], ["In", 0.4995, 0.7479, 0.3693], ["In", 0.7489, 0.5005, 0.367], ["P", 0.125, 0.125, 0.322], ["As", 0.375, 0.375, 0.322], ["P", 0.125, 0.625, 0.322], ["As", 0.375, 0.875, 0.322], ["P", 0.625, 0.125, 0.322], ["As", 0.875, 0.375, 0.322], ["P", 0.625, 0.625, 0.322], ["As", 0.875, 0.875, 0.322], ["In", 0.004, 0.0, 0.276], ["In", 0.246, 0.25, 0.276], ["In", 0.004, 0.5, 0.276], ["In", 0.246, 0.75, 0.276], ["In", 0.504, 0.0, 0.276], ["In", 0.746, 0.25, 0.276], ["In", 0.504, 0.5, 0.276], ["In", 0.746, 0.75, 0.276], ["P", 0.125, 0.375, 0.23], ["As", 0.375, 0.125, 0.23], ["P", 0.125, 0.875, 0.23], ["As", 0.375, 0.625, 0.23], ["P", 0.625, 0.375, 0.23], ["As", 0.875, 0.125, 0.23], ["P", 0.625, 0.875, 0.23], ["As", 0.875, 0.625, 0.23], ["In", 0.004, 0.25, 0.184], ["In", 0.246, 0.0, 0.184], ["In", 0.004, 0.75, 0.184], ["In", 0.246, 0.5, 0.184], ["In", 0.504, 0.25, 0.184], ["In", 0.746, 0.0, 0.184], ["In", 0.504, 0.75, 0.184], ["In", 0.746, 0.5, 0.184], ["P", 0.125, 0.125, 0.138], ["As", 0.375, 0.375, 0.138], ["P", 0.125, 0.625, 0.138], ["As", 0.375, 0.875, 0.138], ["P", 0.625, 0.125, 0.138], ["As", 0.875, 0.375, 0.138], ["P", 0.625, 0.625, 0.138], ["As", 0.875, 0.875, 0.138], ["In", 0.0098, 0.9975, 0.0937], ["In", 0.2426, 0.2519, 0.0907], ["In", 0.0043, 0.4993, 0.0887], ["In", 0.2453, 0.7481, 0.0908], ["In", 0.5044, 0.9978, 0.0921], ["In", 0.7439, 0.2558, 0.0915], ["In", 0.4965, 0.5088, 0.089], ["In", 0.7457, 0.7419, 0.09], ["P", 0.1188, 0.3636, 0.0415], ["As", 0.3734, 0.1207, 0.0449], ["P", 0.1118, 0.8659, 0.0463], ["As", 0.3761, 0.6407, 0.0397], ["P", 0.6276, 0.3847, 0.043], ["As", 0.8885, 0.1336, 0.0509], ["P", 0.6072, 0.8599, 0.0453], ["As", 0.8693, 0.6205, 0.0396], ["In", 0.9795, 0.2438, 0.9896], ["In", 0.2494, 0.9779, 0.0045], ["In", 0.9657, 0.7741, 0.9935], ["In", 0.2307, 0.5114, 0.0018], ["In", 0.5308, 0.2274, 0.006], ["In", 0.7608, 0.9848, 0.0198], ["In", 0.4652, 0.8056, 0.9837], ["In", 0.7538, 0.4839, 0.9865], ["O", 0.9665, 0.3914, 0.5097], ["Zr", 0.0683, 0.1248, 0.6251], ["O", 0.2132, 0.9843, 0.5365], ["O", 0.3922, 0.4493, 0.7002], ["Sc", 0.2314, 0.0363, 0.7164], ["Sc", 0.336, 0.7522, 0.8457], ["O", 0.7223, 0.1998, 0.9004], ["O", 0.2626, 0.6964, 0.636], ["Sc", 0.1752, 0.8761, 0.9184], ["O", 0.0756, 0.093, 0.6925], ["O", 0.4435, 0.3684, 0.4943], ["O", 0.5182, 0.945, 0.9355], ["O", 0.7595, 0.7079, 0.6601], ["O", 0.9453, 0.1126, 0.9396], ["Zr", 0.9627, 0.7573, 0.5081], ["O", 0.0557, 0.2792, 0.6525], ["O", 0.0963, 0.5375, 0.5724], ["Zr", 0.7707, 0.7396, 0.8173], ["O", 0.8543, 0.9009, 0.9772], ["O", 0.3747, 0.7042, 0.7078], ["O", 0.6302, 0.4706, 0.9336], ["O", 0.3943, 0.9265, 0.6032], ["Zr", 0.4217, 0.379, 0.6375], ["Sc", 0.2062, 0.545, 0.9024], ["Sc", 0.7579, 0.6735, 0.72], ["O", 0.9158, 0.6174, 0.7147], ["Sc", 0.9285, 0.9449, 0.5741], ["O", 0.2404, 0.9475, 0.7674], ["Sc", 0.3921, 0.4483, 0.8334], ["O", 0.393, 0.7228, 0.7867], ["O", 0.5617, 0.0788, 0.8667], ["Sc", 0.2712, 0.5688, 0.6836], ["O", 0.2315, 0.4316, 0.8556], ["Zr", 0.4729, 0.5498, 0.9189], ["Zr", 0.6803, 0.4665, 0.7955], ["O", 0.1139, 0.5367, 0.9561], ["Zr", 0.1423, 0.6874, 0.5919], ["O", 0.9135, 0.9126, 0.7023], ["O", 0.44, 0.2356, 0.6717], ["O", 0.6917, 0.6979, 0.8707], ["O", 0.6513, 0.4252, 0.8524], ["O", 0.9973, 0.0942, 0.5685], ["O", 0.5286, 0.9611, 0.5358], ["Sc", 0.7311, 0.0646, 0.8521], ["O", 0.0396, 0.5425, 0.8781], ["Sc", 0.3581, 0.8273, 0.6597], ["O", 0.7873, 0.7826, 0.509], ["O", 0.9001, 0.598, 0.5165], ["O", 0.0673, 0.3623, 0.772], ["O", 0.702, 0.2824, 0.6535], ["O", 0.8646, 0.3597, 0.9687], ["O", 0.2033, 0.8709, 0.6939], ["O", 0.048, 0.2954, 0.9316], ["Sc", 0.8727, 0.3267, 0.6497], ["O", 0.0299, 0.7046, 0.641], ["O", 0.1934, 0.7075, 0.8862], ["Sc", 0.5384, 0.0774, 0.7029], ["O", 0.6648, 0.3724, 0.7423], ["O", 0.0936, 0.6759, 0.4793], ["Zr", 0.9013, 0.0744, 0.6989], ["Sc", 0.5692, 0.898, 0.6009], ["O", 0.589, 0.1378, 0.485], ["O", 0.7202, 0.0856, 0.7089], ["O", 0.9536, 0.9284, 0.509], ["O", 0.0054, 0.78, 0.5648], ["O", 0.02, 0.2911, 0.8484], ["O", 0.3371, 0.5185, 0.9485], ["Sc", 0.6087, 0.6615, 0.6404], ["Sc", 0.3957, 0.1077, 0.6293], ["O", 0.6333, 0.6053, 0.492], ["O", 0.8884, 0.1151, 0.8558], ["Sc", 0.9732, 0.4672, 0.9317], ["O", 0.3365, 0.1825, 0.5154], ["O", 0.8766, 0.08, 0.7633], ["O", 0.5253, 0.2208, 0.9421], ["O", 0.0266, 0.5735, 0.7988], ["Sc", 0.485, 0.2407, 0.5352], ["Sc", 0.9559, 0.1811, 0.8059], ["O", 0.2773, 0.4586, 0.6293], ["O", 0.5489, 0.4844, 0.6328], ["O", 0.6271, 0.1819, 0.5669], ["Sc", 0.755, 0.539, 0.8872], ["O", 0.3746, 0.0519, 0.8235], ["Zr", 0.7343, 0.9688, 0.7617], ["Sc", 0.2109, 0.0204, 0.8252], ["Sc", 0.89, 0.6029, 0.6504], ["Zr", 0.1849, 0.2886, 0.8248], ["O", 0.4833, 0.8373, 0.8621], ["O", 0.5663, 0.9735, 0.7524], ["O", 0.9089, 0.2569, 0.7137], ["O", 0.9206, 0.7716, 0.8399], ["O", 0.0249, 0.952, 0.6263], ["O", 0.2511, 0.7508, 0.5498], ["O", 0.1706, 0.6486, 0.7276], ["Sc", 0.1257, 0.399, 0.6162], ["O", 0.2439, 0.2149, 0.7213], ["O", 0.6059, 0.5985, 0.7015], ["O", 0.0835, 0.1672, 0.4963], ["Sc", 0.0414, 0.8461, 0.6732], ["Sc", 0.4217, 0.984, 0.8783], ["O", 0.6866, 0.1256, 0.7955], ["O", 0.9712, 0.4645, 0.6268], ["O", 0.6219, 0.7408, 0.5823], ["Sc", 0.1968, 0.1451, 0.5448], ["Zr", 0.3375, 0.8899, 0.5444], ["O", 0.3713, 0.8623, 0.4833], ["O", 0.0715, 0.9855, 0.8851], ["O", 0.2751, 0.9061, 0.8686], ["Sc", 0.65, 0.4261, 0.6825], ["O", 0.7995, 0.4695, 0.6734], ["O", 0.8134, 0.557, 0.8255], ["Zr", 0.0918, 0.2854, 0.7169], ["O", 0.2303, 0.1128, 0.612], ["Sc", 0.3834, 0.3017, 0.7341], ["O", 0.8331, 0.329, 0.7962], ["Sc", 0.7199, 0.6611, 0.5441], ["Zr", 0.26, 0.7776, 0.7518], ["Sc", 0.0487, 0.5425, 0.7396], ["O", 0.5682, 0.0507, 0.6378], ["O", 0.5037, 0.4917, 0.7876], ["O", 0.4574, 0.3989, 0.8861], ["O", 0.7375, 0.9616, 0.9063], ["O", 0.3301, 0.327, 0.7937], ["Zr", 0.9528, 0.2364, 0.5344], ["O", 0.6549, 0.102, 0.9921], ["Zr", 0.0597, 0.6852, 0.8423], ["Sc", 0.6004, 0.3265, 0.9006], ["O", 0.8407, 0.5742, 0.9393], ["Sc", 0.7608, 0.2388, 0.7512], ["O", 0.6664, 0.6329, 0.7767], ["O", 0.1153, 0.1419, 0.7935], ["O", 0.5227, 0.8019, 0.6499], ["Sc", 0.7047, 0.1419, 0.6214], ["O", 0.7749, 0.8065, 0.7568], ["O", 0.8649, 0.4071, 0.8849], ["O", 0.5353, 0.7042, 0.9383], ["Sc", 0.6106, 0.8213, 0.8992], ["O", 0.8716, 0.3233, 0.5799], ["O", 0.0253, 0.824, 0.9376], ["O", 0.1839, 0.7544, 0.8076], ["O", 0.3056, 0.8478, 0.966], ["O", 0.1064, 0.2759, 0.5733], ["Sc", 0.517, 0.0868, 0.7971], ["O", 0.7567, 0.9881, 0.5821], ["O", 0.4187, 0.2594, 0.5915], ["O", 0.2201, 0.1676, 0.8653], ["Sc", 0.1135, 0.1335, 0.912], ["Sc", 0.4976, 0.6246, 0.7501], ["O", 0.8773, 0.1401, 0.6411], ["O", 0.4935, 0.1828, 0.7487], ["Sc", 0.9182, 0.9564, 0.9202], ["O", 0.3879, 0.5997, 0.8688], ["O", 0.1338, 0.4437, 0.6973], ["Sc", 0.8912, 0.244, 0.8983], ["O", 0.3784, 0.0129, 0.6843], ["Zr", 0.9257, 0.4837, 0.5648], ["O", 0.1955, 0.0385, 0.9495], ["O", 0.8036, 0.5779, 0.589], ["Sc", 0.9483, 0.4399, 0.8287], ["Sc", 0.6818, 0.0623, 0.533], ["O", 0.7245, 0.9117, 0.8223], ["Zr", 0.624, 0.0796, 0.9328], ["O", 0.8145, 0.1646, 0.5092]]}, "definitions": "The barrier for holes is the channel's valence edge less the insulator's, and that for electrons is the insulator's conduction edge less the channel's. By our own rule, the glass's valence edge passes over one filled level for every 20 anions, which in oxides usually puts it 0.2 to 0.7 eV under the highest, and with nitrogen can put it further. Its conduction edge passes over up to as many empty levels that are spread over fewer than ten atoms.", "run_times": ["r²SCAN and HSE06 on the channel's crystal in our DFT code (8 atoms): 118 s on 16 vCPUs (AMD EPYC).", "melt, quench and vibrations of the glass with PET-MAD, 6 runs (106 atoms): 1,448 to 1,593 s each on 4 vCPUs (AMD EPYC, Intel Xeon).", "r²SCAN relaxation of the glass in our DFT code, 6 runs (106 atoms): 140 to 406 s each on 16 vCPUs (AMD EPYC, Intel Xeon).", "levels of the glass in our DFT code, once with HSE06 and twice with dielectric-dependent PBE0, 6 runs (106 atoms): 230 to 471 s each on 16 vCPUs (AMD EPYC, Intel Xeon).", "melt and quench of the insulator on the channel with PET-MAD, 10 runs (251 atoms): 441 to 1,296 s each on 16 vCPUs (AMD EPYC, Intel Xeon).", "r²SCAN relaxation of the stack in our DFT code, 10 runs (251 atoms): 242 to 664 s each on 16 vCPUs (AMD EPYC, Intel Xeon)."]}